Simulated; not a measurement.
{"formula": "Mn6O7F5", "space_group": "Cm", "property": "infrared spectrum", "method": {"name": "r²SCAN+U (U = 1.7 eV on Mn), from the harmonic vibrations at Γ and the Born charges, with those charges from Berry phases, and with the electronic permittivity in HSE06", "program": "dft", "known_error": "In our tests of r²SCAN on 200 measured infrared and Raman lines of 41 crystals, half of the frequencies were within 1.6% and nine in ten within 7%, soft ones worst, but no intensity was compared with a measurement; none of those tests was on a magnet."}, "notes": ["In our tests HSE06's electronic permittivity was 5% below the measured one in MnO, and 7 to 25% below PBEsol+U's in four oxides.", "By symmetry, the optical modes are 31A′ + 20A″, seen in both Raman and infrared spectra.", "Only a few kinds of bond are examined in naming a mode's motion, so it may also stretch others.", "The magnetic order has less symmetry than the atoms, and the modes are averaged over its domains, so any splitting that it causes is left out.", "The lines are at their harmonic, transverse frequencies. Stability away from Γ wasn't calculated. Intensities are areas, averaged over directions and for a mole of the formula as it's written. A relative one has the largest as 100. Brackets give the direction of the field that is absorbed. Only the main shares of the kinetic energy are given.", "The remaining notes are on the crystal's structure and ground state.", "In our tests on oxides, the gap in r²SCAN with a U missed measured ones by 0.5 eV on average, and was about as often too wide as too narrow.", "r²SCAN+U can choose the wrong magnetic order, or give one to a crystal that really has none."], "values": {"infrared_active_lines": 51, "strongest_line_cm-1": 642, "its_intensity_km_per_mol": 4764, "total_intensity_km_per_mol": 13026, "highest_polar_longitudinal_frequency_cm-1": 832, "lines": [{"frequency_cm-1": 86, "symmetry": "A″ (∥ b)", "relative_intensity": 0, "raman_active": true, "kinetic_energy": "O 52%, F 47%"}, {"frequency_cm-1": 99, "symmetry": "A′ (⊥ b)", "relative_intensity": 0, "raman_active": true, "kinetic_energy": "Mn 61%, O 22%, F 17%"}, {"frequency_cm-1": 136, "symmetry": "A′ (⊥ b)", "relative_intensity": 1, "raman_active": true, "kinetic_energy": "Mn 61%, O 24%"}, {"frequency_cm-1": 153, "symmetry": "A″ (∥ b)", "relative_intensity": 0, "raman_active": true, "kinetic_energy": "F 37%, Mn 36%, O 26%"}, {"frequency_cm-1": 161, "symmetry": "A′ (⊥ b)", "relative_intensity": 0, "raman_active": true, "kinetic_energy": "Mn 86%"}, {"frequency_cm-1": 162, "symmetry": "A′ (⊥ b)", "relative_intensity": 0, "raman_active": true, "kinetic_energy": "Mn 95%"}, {"frequency_cm-1": 172, "symmetry": "A″ (∥ b)", "relative_intensity": 0, "raman_active": true, "kinetic_energy": "F 46%, O 30%, Mn 24%"}, {"frequency_cm-1": 180, "symmetry": "A″ (∥ b)", "relative_intensity": 0, "raman_active": true, "kinetic_energy": "Mn 40%, F 31%, O 29%"}, {"frequency_cm-1": 191, "symmetry": "A′ (⊥ b)", "relative_intensity": 1, "raman_active": true, "kinetic_energy": "Mn 77%"}, {"frequency_cm-1": 196, "symmetry": "A″ (∥ b)", "relative_intensity": 0, "raman_active": true, "kinetic_energy": "Mn 40%, F 30%, O 30%"}, {"frequency_cm-1": 202, "symmetry": "A′ (⊥ b)", "relative_intensity": 9, "raman_active": true, "kinetic_energy": "Mn 73%, F 20%"}, {"frequency_cm-1": 218, "symmetry": "A″ (∥ b)", "relative_intensity": 0, "raman_active": true, "kinetic_energy": "F 59%, O 27%"}, {"frequency_cm-1": 227, "symmetry": "A″ (∥ b)", "relative_intensity": 0, "raman_active": true, "kinetic_energy": "F 44%, O 42%"}, {"frequency_cm-1": 231, "symmetry": "A′ (⊥ b)", "relative_intensity": 0, "raman_active": true, "kinetic_energy": "F 60%, O 24%, Mn 16%", "motion": "stretches Mn–F"}, {"frequency_cm-1": 253, "symmetry": "A′ (⊥ b)", "relative_intensity": 0, "raman_active": true, "kinetic_energy": "F 50%, Mn 31%, O 19%"}, {"frequency_cm-1": 254, "symmetry": "A″ (∥ b)", "relative_intensity": 3, "raman_active": true, "kinetic_energy": "F 58%, Mn 23%, O 19%"}, {"frequency_cm-1": 265, "symmetry": "A″ (∥ b)", "relative_intensity": 0, "raman_active": true, "kinetic_energy": "O 56%, F 39%"}, {"frequency_cm-1": 275, "symmetry": "A′ (⊥ b)", "relative_intensity": 0, "raman_active": true, "kinetic_energy": "Mn 57%, F 25%, O 17%"}, {"frequency_cm-1": 282, "symmetry": "A″ (∥ b)", "relative_intensity": 2, "raman_active": true, "kinetic_energy": "O 48%, F 38%"}, {"frequency_cm-1": 286, "symmetry": "A′ (⊥ b)", "relative_intensity": 8, "raman_active": true, "kinetic_energy": "O 35%, F 34%, Mn 31%"}, {"frequency_cm-1": 293, "symmetry": "A′ (⊥ b)", "relative_intensity": 4, "raman_active": true, "kinetic_energy": "O 53%, Mn 30%, F 17%"}, {"frequency_cm-1": 302, "symmetry": "A′ (⊥ b)", "relative_intensity": 2, "raman_active": true, "kinetic_energy": "O 45%, F 31%, Mn 24%"}, {"frequency_cm-1": 311, "symmetry": "A′ (⊥ b)", "relative_intensity": 0, "raman_active": true, "kinetic_energy": "F 86%", "motion": "stretches Mn–F"}, {"frequency_cm-1": 328, "symmetry": "A″ (∥ b)", "relative_intensity": 0, "raman_active": true, "kinetic_energy": "O 60%, F 29%"}, {"frequency_cm-1": 338, "symmetry": "A′ (⊥ b)", "relative_intensity": 6, "raman_active": true, "kinetic_energy": "F 67%, Mn 24%", "motion": "stretches Mn–F"}, {"frequency_cm-1": 344, "symmetry": "A′ (⊥ b)", "relative_intensity": 3, "raman_active": true, "kinetic_energy": "Mn 41%, F 38%, O 20%"}, {"frequency_cm-1": 350, "symmetry": "A′ (⊥ b)", "relative_intensity": 0, "raman_active": true, "kinetic_energy": "Mn 64%, O 19%, F 17%"}, {"frequency_cm-1": 359, "symmetry": "A′ (⊥ b)", "relative_intensity": 0, "raman_active": true, "kinetic_energy": "Mn 57%, O 24%, F 19%"}, {"frequency_cm-1": 365, "symmetry": "A″ (∥ b)", "relative_intensity": 0, "raman_active": true, "kinetic_energy": "Mn 83%"}, {"frequency_cm-1": 377, "symmetry": "A″ (∥ b)", "relative_intensity": 0, "raman_active": true, "kinetic_energy": "Mn 76%, O 20%"}, {"frequency_cm-1": 379, "symmetry": "A′ (⊥ b)", "relative_intensity": 2, "raman_active": true, "kinetic_energy": "F 58%, Mn 25%, O 17%", "motion": "stretches Mn–F"}, {"frequency_cm-1": 409, "symmetry": "A′ (⊥ b)", "relative_intensity": 0, "raman_active": true, "kinetic_energy": "F 91%", "motion": "stretches Mn–F"}, {"frequency_cm-1": 422, "symmetry": "A′ (⊥ b)", "relative_intensity": 3, "raman_active": true, "kinetic_energy": "F 70%, Mn 16%", "motion": "stretches Mn–F"}, {"frequency_cm-1": 424, "symmetry": "A″ (∥ b)", "relative_intensity": 18, "raman_active": true, "kinetic_energy": "Mn 89%"}, {"frequency_cm-1": 466, "symmetry": "A″ (∥ b)", "relative_intensity": 0, "raman_active": true, "kinetic_energy": "O 99%", "motion": "stretches Mn–O"}, {"frequency_cm-1": 470, "symmetry": "A′ (⊥ b)", "relative_intensity": 1, "raman_active": true, "kinetic_energy": "F 93%", "motion": "stretches Mn–F"}, {"frequency_cm-1": 495, "symmetry": "A′ (⊥ b)", "relative_intensity": 8, "raman_active": true, "kinetic_energy": "F 59%, Mn 35%", "motion": "stretches Mn–F"}, {"frequency_cm-1": 506, "symmetry": "A″ (∥ b)", "relative_intensity": 0, "raman_active": true, "kinetic_energy": "O 88%", "motion": "stretches Mn–O"}, {"frequency_cm-1": 519, "symmetry": "A″ (∥ b)", "relative_intensity": 0, "raman_active": true, "kinetic_energy": "O 90%", "motion": "stretches Mn–O"}, {"frequency_cm-1": 542, "symmetry": "A′ (⊥ b)", "relative_intensity": 6, "raman_active": true, "kinetic_energy": "F 38%, Mn 35%, O 28%", "motion": "stretches Mn–F"}, {"frequency_cm-1": 555, "symmetry": "A′ (⊥ b)", "relative_intensity": 57, "raman_active": true, "kinetic_energy": "O 52%, Mn 34%", "motion": "stretches Mn–O"}, {"frequency_cm-1": 564, "symmetry": "A′ (⊥ b)", "relative_intensity": 11, "raman_active": true, "kinetic_energy": "O 73%, Mn 22%", "motion": "stretches Mn–O"}, {"frequency_cm-1": 566, "symmetry": "A″ (∥ b)", "relative_intensity": 10, "raman_active": true, "kinetic_energy": "O 86%", "motion": "stretches Mn–O"}, {"frequency_cm-1": 585, "symmetry": "A′ (⊥ b)", "relative_intensity": 3, "raman_active": true, "kinetic_energy": "O 74%, Mn 23%", "motion": "stretches Mn–O"}, {"frequency_cm-1": 598, "symmetry": "A″ (∥ b)", "relative_intensity": 8, "raman_active": true, "kinetic_energy": "O 82%, Mn 17%", "motion": "stretches Mn–O"}, {"frequency_cm-1": 616, "symmetry": "A′ (⊥ b)", "relative_intensity": 1, "raman_active": true, "kinetic_energy": "O 83%, Mn 16%", "motion": "stretches Mn–O"}, {"frequency_cm-1": 623, "symmetry": "A′ (⊥ b)", "relative_intensity": 0, "raman_active": true, "kinetic_energy": "O 79%, Mn 18%", "motion": "stretches Mn–O"}, {"frequency_cm-1": 642, "symmetry": "A″ (∥ b)", "relative_intensity": 100, "raman_active": true, "kinetic_energy": "O 80%, Mn 19%", "motion": "stretches Mn–O"}, {"frequency_cm-1": 728, "symmetry": "A′ (⊥ b)", "relative_intensity": 0, "raman_active": true, "kinetic_energy": "O 94%", "motion": "stretches Mn–O"}, {"frequency_cm-1": 736, "symmetry": "A′ (⊥ b)", "relative_intensity": 0, "raman_active": true, "kinetic_energy": "O 93%", "motion": "stretches Mn–O"}, {"frequency_cm-1": 751, "symmetry": "A′ (⊥ b)", "relative_intensity": 0, "raman_active": true, "kinetic_energy": "O 98%", "motion": "stretches Mn–O"}]}, "structure": {"cell": {"a": 9.178, "b": 6.163, "c": 7.886, "beta": 117.65}, "sites": [["Mn", "2a", 0, 0, 0], ["Mn", "2a", 0.0094, 0, 0.4871], ["Mn", "2a", 0.3375, 0, 0.8335], ["Mn", "2a", 0.3496, 0, 0.3227], ["Mn", "2a", 0.666, 0, 0.1793], ["Mn", "2a", 0.6683, 0, 0.6482], ["O", "2a", 0.575, 0, 0.3909], ["O", "4b", 0.0007, 0.3025, 0.0052], ["O", "4b", 0.1734, 0.1976, 0.6608], ["O", "4b", 0.3427, 0.3048, 0.3227], ["F", "2a", 0.127, 0, 0.2973], ["F", "2a", 0.2174, 0, 0.0184], ["F", "2a", 0.4627, 0, 0.6389], ["F", "2a", 0.7684, 0, 0.9317], ["F", "2a", 0.885, 0, 0.6891]], "relaxed_in": "r²SCAN+U (U = 1.7 eV on Mn)", "starting_structure": "a calculated one from the Materials Project"}, "ground_state": {"method": "r²SCAN+U", "program": "dft", "energy_above_hull_meV_per_atom": 27, "magnetic_order": "antiferromagnetic"}, "notes_on_the_results": {"notes": ["The Born charges, as means over directions and each element's atoms, are 3.50 for Mn, −2.06 for O and −1.31 for F. A line's dipole needn't follow from the mean Born charges, since their principal values run from 2.05 to 6.08 for Mn, from −3.90 to −0.77 for O and from −2.47 to −0.61 for F."]}, "run_times": {"this_property": ["r²SCAN+U finite-difference Γ-point phonons with their ground state (36 atoms, 60 k-points, spin-polarised): 3.3 h on 16 vCPUs (Intel Xeon).", "r²SCAN+U single point with Berry-phase polarisation, 109 runs (36 atoms, 72 k-points, spin-polarised): 44 s to 3.7 min each on 16 vCPUs, summing to 3.4 h.", "HSE06 single point (36 atoms, 18 k-points, spin-polarised): 12 min on 16 vCPUs (AMD EPYC).", "HSE06 DFPT permittivity and Born charges with their ground state (36 atoms, 18 k-points, further k-points of its own for the field's response, spin-polarised): 23 min on 32 vCPUs (Intel Xeon).", "Together these used 122 vCPU-hours."]}}